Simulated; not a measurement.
{"series": "Guests put into the same voids of amorphous Ni₆₀Nb₄₀, in which only the guest changes", "guest": "Ir", "host": "amorphous Ni₆₀Nb₄₀", "what": "One extra Ir atom, put in turn into each cell's roomiest void and the roomiest that lies 4.5 Å or more from that, and the lowest way that was found out of the place in which it comes to rest. That can be the site of a host atom, which it has pushed away. These are single hops, often uphill or with neighbours moving too, and not a path across the film.", "method": "Plane-wave PAW DFT in our DFT code, in neutral cells at the host's own lattice, with a Gaussian smearing of 0.1 eV and no vibrational terms. r²SCAN relaxed the atoms to about 0.025 eV/Å, and ran climbing-image elastic bands to 0.06, at the one k-point (¼, ¼, ¼) and without the program's default test that a top has only one unstable direction. Its energies are single points with a search for lower electronic states, on a shifted 2×2×2 mesh, with a smooth cutoff centred on 570 eV, and are extrapolated to no smearing. PBEsol and RPBE have the same structures, scaled to the host's volume in that functional, with no relaxation or search of their own, so a very low barrier can come out negative. They start from r²SCAN's state, or for a foreign guest from V to Ni afresh, with a moment on it.", "search": "The learned potential PET-MAD-S 1.6 let the guest fall, up to six times, to any lower state that it found within 2 Å or behind a barrier under 0.3 eV. It then pulled it in up to 16 directions until it rested in a well 2 Å or more away, and relaxed up to six of those paths. r²SCAN ran up to four of the lowest. From r²SCAN's start, another learned potential then made bands to up to 32 points around the guest, and r²SCAN ran up to three of the lowest. Where r²SCAN met a lower start, both searches proposed again from there, for up to six rounds in all. r²SCAN's lowest band from the last start that moves the guest 1.8 Å or more is given, with any that ends in a well preferred.", "definitions": "The solution energy is the cell's with the guest, less the host's and that of an atom of the guest's element. Where the host relaxed to a lower state once the guest was taken out, that state is the reference (host_settled_by_eV). The barrier is the path's top over its start, and the top over the element is the sum of those two. Any settling of the glass along the path counts in its top and end. An element's reference is its crystal, relaxed in each functional: face-centred cubic Ir. A rate is (kT/h) exp(−barrier/kT), with that prefactor assumed, for a guest that is already at the start. It ignores the hop back, and so is no rate of diffusion. Neighbours lie within 0.45 Å of the sum of the two covalent radii. Charges and volumes are Bader's, and are null where the program warned of unstable basins at or beside the guest, and for Be, whose charges proved erratic. Moments are Hirshfeld's, and in a host that is otherwise no magnet a small one on the cell alone may be an artefact. atoms_near lists those within 3.6 Å of the guest, by their x, y and z from it in Å. band is at the one k-point, and gives each image's distance of the guest from its start in Å, and its energy in eV. Of the other bands, an unfinished one was usually stopped as too high, so its top is no saddle, and one to no well ends under 0.05 eV below its top. band's_warnings are the program's own codes. estimated_change_at_a_relaxed_volume_eV comes from the pressures and the bulk modulus, and isn't included in any value.", "lab_check": "This missed its check. In 16 scored cases in glasses of metals alone, the main method's mean barrier was on average 48% from the measured activation energy of diffusion (Hahn et al., 1987; Dörner and Mehrer, 1991; Sharma et al., 1994; Faupel et al., 2003; Rigoni et al., 2024), and too low in all, where our mark was 20%. So these single hops' barriers and rates shouldn't be taken for those of long-range diffusion. Changes between guests in one glass were off by a mean of 0.18 eV, or 65% of their measured size, and 8 of the 8 over 0.3 eV had the right sign. Ag's mean barrier in CuZr was 32% over a doubtful measurement that we had set aside beforehand. No solution energy was checked.", "known_errors": "Sites differ, so in nitrides and carbides a case's mean solution energy has a standard error of about 0.24 eV (34% of its typical size), and its mean barrier one of 0.23 eV (18%). In other hosts those are 0.16 eV (26%) and 0.18 eV (16%). A missed path leaves a barrier too high, and a missed site leaves a solution energy too high and usually its barrier too low. A settling of the glass that no run exposed counts as binding, and leaves a solution energy too low. The later rounds of the search lowered the first round's top by over 0.1 eV in 161 of 791 voids. In 5% of hops the motion across the top is chiefly the host's, so the barrier of the guest's own step may differ. In 15 cases, a search twice as hard from another seed moved 90 solution energies by a mean of 0.24 eV (31% of their mean size): 22 down and 14 up by over 0.1 eV, and at worst by 2.0. It moved 88 barriers by a mean of 0.29 eV (22% of their mean size): 22 down and 24 up by over 0.1 eV, and at worst by 2.5. It moved those 15 cases' mean barriers by a mean of 0.16 eV (12% of their mean size). Going from the one k-point to the mesh moved 1309 barriers of voids and vacancies by a mean of 0.05 eV (5% of their mean size), and a 3×3×3 mesh then moved 16 voids' barriers by a mean of 0.02 eV (1% of their mean size). VASP's r²SCAN, on the same structures, differed from 23 barriers by a mean of 0.005 eV (0.5% of their mean size). The test of a top's order left 13 voids' barriers unchanged, 12 of them in metallic glasses. Three more, in trial cells of nitrides, gave no comparison, as the repeat found a lower start. No larger cell was tried.", "the_host": {"cells": "3 periodic cells with no surface, chosen from four or five for a low energy and no strong Bragg peak, though so small a cell can be partly ordered or demixed. Learned potentials quenched them from the melt (NEP89, under 1 GPa, at about 1, 2 and 6 K/ps). The learned PET-MAD-S 1.6 annealed each briefly and kept whichever of 580 or more local disturbances, swaps of unlike atoms among them, lowered it, and r²SCAN relaxed it to about zero stress. Such a glass can still settle further, and a deposited film can be more porous, less pure or crystalline.", "atoms_in_a_cell": {"Nb": 40, "Ni": 60}, "in_r²SCAN_without_spin": {"density_g_cm3": 8.9, "one_cell's_rough_bulk_modulus_GPa": 210, "states_at_the_Fermi_level_per_eV_and_atom": 0.9, "mean_Bader_charges_e": {"Nb": 0.94, "Ni": -0.62}}}, "over_the_voids": {"solution_energy_eV": {"count": 6, "mean": {"r²SCAN": -0.6, "PBEsol": -0.43, "RPBE": -0.51}, "r²SCAN's_range": [-1.28, -0.14], "r²SCAN's_standard_error": 0.18, "methods'_agreement_beyond_0.05_eV": {"on_each_member's_sign": {"agree": 5, "disagree": 0, "too_close_to_tell": 1}, "on_each_pair's_order": {"agree": 13, "disagree": 0, "too_close_to_tell": 2}}}, "barrier_eV": {"count": 6, "mean": {"r²SCAN": 1.53, "PBEsol": 1.56, "RPBE": 1.41}, "r²SCAN's_range": [2.56], "r²SCAN's_standard_error": 0.25, "methods'_agreement_beyond_0.05_eV": {"on_each_member's_sign": {"agree": 6, "disagree": 0}, "on_each_pair's_order": {"agree": 13, "disagree": 0, "too_close_to_tell": 2}}}, "top_over_the_element_eV": {"count": 6, "mean": {"PBEsol": 1.12, "RPBE": 0.9}, "r²SCAN's_range": [1.37], "r²SCAN's_standard_error": 0.15, "methods'_agreement_beyond_0.05_eV": {"on_each_member's_sign": {"agree": 6, "disagree": 0}, "on_each_pair's_order": {"agree": 13, "disagree": 0, "too_close_to_tell": 2}}}}, "voids": [{"cell": 1, "took_the_site_of_a_host_atom": "Ni", "solution_energy_eV": {"r²SCAN": -0.95, "PBEsol": -0.68, "RPBE": -0.69}, "barrier_eV": {"r²SCAN": 1.82, "PBEsol": 1.89, "RPBE": 1.62}, "top_over_the_element_eV": {"r²SCAN": 0.87, "PBEsol": 1.21}, "end_over_start_eV": {"r²SCAN": 0.97, "PBEsol": 0.88, "RPBE": 0.81}, "log10_of_the_hop's_rate_per_s": {"100 °C": {"r²SCAN": -11.7, "PBEsol": -12.6, "RPBE": -9.0, "spread": 3.6}, "400 °C": {"r²SCAN": -0.5, "PBEsol": -1.0, "RPBE": 1.0, "spread": 2.0}}, "in_r²SCAN": {"start's_distance_from_the_void_Å": 1.7, "at_the_start": {"neighbours": {"Nb": {"count": 7, "shortest_Å": 2.54, "mean_Å": 2.76}, "Ni": {"count": 4, "shortest_Å": 2.39, "mean_Å": 2.63}}, "charge_e": -1.46, "volume_Å³": 19.7, "moment_μB": 0.0}, "host_atoms_displaced_over_1_Å_at_the_start": {"Ni": 1}, "rise_in_the_cell's_pressure_on_insertion_GPa": 2.5, "estimated_change_at_a_relaxed_volume_eV": {"solution_energy": -0.12, "barrier": -0.08}, "at_the_top": {"neighbours": {"Nb": {"count": 8, "shortest_Å": 2.46, "mean_Å": 2.9}, "Ni": {"count": 3, "shortest_Å": 2.45, "mean_Å": 2.65}}, "charge_e": -1.38, "volume_Å³": 20.2, "moment_μB": 0.0}, "moving_most_across_the_top": "the guest", "at_the_end": {"neighbours": {"Nb": {"count": 5, "shortest_Å": 2.54, "mean_Å": 2.72}, "Ni": {"count": 6, "shortest_Å": 2.5, "mean_Å": 2.66}}, "charge_e": -1.19, "volume_Å³": 19.0, "moment_μB": 0.0}, "jump_Å": 2.53, "neighbours_left_behind": 6, "other_atoms_that_moved_over_1_Å": ["Nb 2.6"], "band": [[0.0, 0.0], [0.2, 0.36], [0.3, 1.06], [0.2, 1.07], [0.9, 1.9], [1.6, 1.6], [1.9, 1.6], [2.3, 1.84], [2.6, 1.68], [2.7, 1.31], [2.5, 0.92]], "other_bands'_tops_eV": ["2.09", "2.32 (unfinished)", "2.54 (unfinished)", "2.74 (unfinished)", "3.05 (unfinished)"], "moved_with_spin": false, "rise_in_the_cell's_pressure_from_start_to_top_GPa": 0.69}}, {"cell": 1, "solution_energy_eV": {"r²SCAN": -0.28, "PBEsol": -0.13, "RPBE": -0.16}, "end_over_start_eV": {"PBEsol": 0.05, "RPBE": 0.0}, "log10_of_the_hop's_rate_per_s": {"100 °C": {"r²SCAN": 0.4, "PBEsol": -0.2, "RPBE": 1.9, "spread": 2.1}, "400 °C": {"r²SCAN": 6.2, "PBEsol": 5.9, "RPBE": 7.1, "spread": 1.2}}, "in_r²SCAN": {"start's_distance_from_the_void_Å": 0.5, "at_the_start": {"neighbours": {"Nb": {"count": 6, "shortest_Å": 2.59, "mean_Å": 2.92}, "Ni": {"count": 6, "shortest_Å": 2.35, "mean_Å": 2.45}}, "charge_e": -1.17, "volume_Å³": 17.9, "moment_μB": 0.0, "atoms_near": "Ni -1.28 1.11 1.63; Ni 0.24 -2.31 0.52; Ni 1.63 0.83 -1.56; Ni -0.88 0.43 -2.24; Ni 1.28 1.74 1.27; Nb -2.25 -1.17 -0.51; Ni 0.42 -1.68 -1.94; Nb -0.06 2.65 -0.73; Nb 2.51 -1.18 -0.17; Nb 1.25 -0.64 2.46; Nb -1.77 -1.37 2.36; Nb -2.63 1.88 -0.61"}, "host_atoms_displaced_over_1_Å_at_the_start": {}, "rise_in_the_cell's_pressure_on_insertion_GPa": 2.47, "estimated_change_at_a_relaxed_volume_eV": {"solution_energy": -0.12, "barrier": -0.04}, "at_the_top": {"neighbours": {"Nb": {"count": 3, "shortest_Å": 2.5, "mean_Å": 2.6}, "Ni": {"count": 6, "shortest_Å": 2.35, "mean_Å": 2.47}}, "charge_e": -0.99, "volume_Å³": 18.1, "moment_μB": 0.0, "atoms_near": "Ni 0.95 0.35 -2.13; Ni -0.91 -2.20 0.12; Ni 0.41 2.10 1.09; Ni -2.28 0.44 0.74; Nb 0.65 -1.16 2.11; Ni 2.45 0.30 0.79; Nb -0.81 2.17 -1.28; Nb 1.82 -1.79 -0.74; Ni -1.53 -0.10 -2.19; Ni -0.19 -2.14 -2.34; Nb 2.03 2.57 -1.30"}, "moving_most_across_the_top": "Ni, 2.4 Å from the guest", "at_the_end": {"neighbours": {"Nb": {"count": 6, "shortest_Å": 2.57, "mean_Å": 2.85}, "Ni": {"count": 6, "shortest_Å": 2.47, "mean_Å": 2.62}}, "charge_e": -1.14, "volume_Å³": 19.1, "moment_μB": 0.0}, "jump_Å": 1.97, "neighbours_left_behind": 5, "other_atoms_that_moved_over_1_Å": ["Ni 2.1", "Ni 1.7", "Ni 1.2", "Nb 1.0"], "band": [[0.0, 0.0], [0.2, 0.07], [0.5, 0.34], [0.8, 0.72], [1.0, 0.9], [1.3, 0.73], [1.5, 0.38], [1.7, 0.25], [2.0, 0.21]], "other_bands'_tops_eV": ["1.25", "1.82", "1.85", "1.19 (unfinished)", "1.54 (unfinished)"], "moved_with_spin": false, "rise_in_the_cell's_pressure_from_start_to_top_GPa": 0.39}}, {"cell": 2, "took_the_site_of_a_host_atom": "Nb", "solution_energy_eV": {"r²SCAN": -0.3, "PBEsol": -0.17, "RPBE": -0.35}, "barrier_eV": {"r²SCAN": 1.67, "PBEsol": 1.72, "RPBE": 1.64}, "top_over_the_element_eV": {"r²SCAN": 1.37, "PBEsol": 1.55, "RPBE": 1.29}, "end_over_start_eV": {"r²SCAN": 0.71, "PBEsol": 0.7, "RPBE": 0.7}, "log10_of_the_hop's_rate_per_s": {"100 °C": {"r²SCAN": -9.6, "PBEsol": -10.4, "RPBE": -9.2, "spread": 1.2}, "400 °C": {"r²SCAN": 0.7, "PBEsol": 0.2, "RPBE": 0.9, "spread": 0.7}}, "in_r²SCAN": {"start's_distance_from_the_void_Å": 1.5, "at_the_start": {"neighbours": {"Nb": {"count": 6, "shortest_Å": 2.56, "mean_Å": 2.69}, "Ni": {"count": 6, "shortest_Å": 2.55, "mean_Å": 2.71}}, "charge_e": -1.39, "volume_Å³": 19.0, "moment_μB": 0.0, "atoms_near": "Ni -2.07 -1.32 0.71; Nb 2.06 0.55 1.41; Ni -1.85 -0.68 -1.68; Nb -2.13 1.48 -0.10; Nb 0.09 -2.53 -0.71; Ni 2.34 -0.26 -1.19; Nb 1.04 2.28 -1.00; Nb -0.09 -1.52 2.32; Ni -0.05 2.41 1.39; Ni -1.44 0.54 2.37; Nb 0.33 -0.14 -2.84; Ni 2.16 -1.78 0.77; Ni -1.34 1.64 -2.65"}, "host_atoms_displaced_over_1_Å_at_the_start": {"Nb": 1, "Ni": 1}, "rise_in_the_cell's_pressure_on_insertion_GPa": 2.39, "estimated_change_at_a_relaxed_volume_eV": {"solution_energy": -0.12, "barrier": -0.07}, "at_the_top": {"neighbours": {"Nb": {"count": 6, "shortest_Å": 2.46, "mean_Å": 2.84}, "Ni": {"count": 5, "shortest_Å": 2.35, "mean_Å": 2.65}}, "charge_e": -1.15, "volume_Å³": 19.6, "moment_μB": 0.0}, "moving_most_across_the_top": "the guest", "at_the_end": {"neighbours": {"Nb": {"count": 5, "shortest_Å": 2.4, "mean_Å": 2.82}, "Ni": {"count": 7, "shortest_Å": 2.44, "mean_Å": 2.63}}, "charge_e": -1.07, "volume_Å³": 18.2, "moment_μB": 0.0}, "jump_Å": 2.57, "neighbours_left_behind": 6, "other_atoms_that_moved_over_1_Å": ["Nb 1.9", "Nb 1.7", "Ni 1.6", "Ni 1.4"], "band": [[0.0, 0.0], [0.1, 0.16], [0.1, 0.48], [0.4, 0.94], [0.7, 1.17], [1.1, 1.44], [1.4], [1.8, 1.36], [2.2, 0.9], [2.6, 0.62]], "other_bands'_tops_eV": ["1.73", "2.19", "2.56 (unfinished)", "2.90 (unfinished)"], "moved_with_spin": false, "rise_in_the_cell's_pressure_from_start_to_top_GPa": 0.64}}, {"cell": 2, "took_the_site_of_a_host_atom": "Ni", "solution_energy_eV": {"r²SCAN": -0.14, "PBEsol": 0.0, "RPBE": -0.16}, "barrier_eV": {"r²SCAN": 1.17, "PBEsol": 1.19}, "top_over_the_element_eV": {"r²SCAN": 1.02, "PBEsol": 1.19, "RPBE": 0.9}, "end_over_start_eV": {"r²SCAN": 0.99, "PBEsol": 1.01, "RPBE": 0.82}, "log10_of_the_hop's_rate_per_s": {"100 °C": {"r²SCAN": -2.9, "PBEsol": -3.2, "RPBE": -1.4, "spread": 1.8}, "400 °C": {"r²SCAN": 4.4, "PBEsol": 4.2, "RPBE": 5.2, "spread": 1.0}}, "in_r²SCAN": {"start's_distance_from_the_void_Å": 2.8, "at_the_start": {"neighbours": {"Nb": {"count": 7, "shortest_Å": 2.54, "mean_Å": 2.79}, "Ni": {"count": 5, "shortest_Å": 2.48, "mean_Å": 2.65}}, "charge_e": -1.41, "volume_Å³": 19.6, "moment_μB": 0.0}, "host_atoms_displaced_over_1_Å_at_the_start": {"Ni": 2}, "rise_in_the_cell's_pressure_on_insertion_GPa": 2.39, "estimated_change_at_a_relaxed_volume_eV": {"solution_energy": -0.12, "barrier": -0.06}, "at_the_top": {"neighbours": {"Nb": {"count": 6, "shortest_Å": 2.39, "mean_Å": 2.74}, "Ni": {"count": 5, "shortest_Å": 2.42, "mean_Å": 2.63}}, "charge_e": -1.36, "volume_Å³": 18.9, "moment_μB": 0.0, "atoms_near": "Nb 2.02 0.39 -1.22; Ni -0.98 1.98 0.99; Nb -2.38 -0.44 0.15; Ni -0.43 -2.46 0.36; Nb 1.72 -0.86 1.67; Nb -0.92 1.89 -1.60; Ni 1.30 1.53 1.78; Ni 1.66 -2.02 -0.71; Ni -1.05 -1.07 2.36; Nb -0.74 -1.88 -2.16; Ni 0.49 0.19 -3.21; Nb 1.62 3.05 -0.13"}, "moving_most_across_the_top": "Nb, 2.4 Å from the guest", "at_the_end": {"neighbours": {"Nb": {"count": 5, "shortest_Å": 2.43, "mean_Å": 2.56}, "Ni": {"count": 6, "shortest_Å": 2.53, "mean_Å": 2.72}}, "charge_e": -1.33, "volume_Å³": 18.4, "moment_μB": 0.0}, "jump_Å": 2.48, "neighbours_left_behind": 7, "other_atoms_that_moved_over_1_Å": ["Ni 2.2", "Ni 1.6"], "band": [[0.0, 0.0], [0.3, 0.2], [0.7, 0.57], [1.0, 1.01], [1.2, 0.94], [1.4, 0.93], [1.8, 1.14], [2.0, 1.0], [2.2, 0.98], [2.4, 0.96], [2.5, 0.94]], "other_bands'_tops_eV": ["1.14", "1.37 (unfinished)", "2.04 (unfinished)", "2.36 (unfinished)"], "moved_with_spin": false, "rise_in_the_cell's_pressure_from_start_to_top_GPa": 0.57}}, {"cell": 3, "took_the_site_of_a_host_atom": "Ni", "solution_energy_eV": {"PBEsol": -0.47, "RPBE": -0.53}, "barrier_eV": {"PBEsol": 0.95, "RPBE": 0.86}, "top_over_the_element_eV": {"PBEsol": 0.48, "RPBE": 0.33}, "end_over_start_eV": {"PBEsol": 0.52, "RPBE": 0.5}, "log10_of_the_hop's_rate_per_s": {"100 °C": {"r²SCAN": -1.5, "PBEsol": 0.1, "RPBE": 1.3, "spread": 2.8}, "400 °C": {"r²SCAN": 5.2, "PBEsol": 6.0, "RPBE": 6.7, "spread": 1.5}}, "in_r²SCAN": {"start's_distance_from_the_void_Å": 2.0, "at_the_start": {"neighbours": {"Nb": {"count": 5, "shortest_Å": 2.45, "mean_Å": 2.93}, "Ni": {"count": 8, "shortest_Å": 2.46, "mean_Å": 2.63}}, "charge_e": -1.06, "volume_Å³": 18.4, "moment_μB": 0.0, "atoms_near": "Nb 2.20 -0.82 -0.70; Ni 1.21 1.51 1.52; Ni -1.03 1.22 -1.88; Ni -1.53 -0.98 1.68; Ni -2.33 0.96 0.28; Ni 1.09 2.22 -0.79; Nb -1.97 -1.41 -1.01; Ni 0.28 -2.57 0.72; Nb 1.00 -0.82 2.43; Ni 0.41 -2.17 -1.70; Ni -1.18 1.50 2.34; Nb 1.29 1.11 -2.91; Nb -0.93 3.30 0.28"}, "host_atoms_displaced_over_1_Å_at_the_start": {"Ni": 1}, "rise_in_the_cell's_pressure_on_insertion_GPa": 2.35, "estimated_change_at_a_relaxed_volume_eV": {"solution_energy": -0.11, "barrier": 0.0}, "at_the_top": {"neighbours": {"Nb": {"count": 6, "shortest_Å": 2.49, "mean_Å": 2.92}, "Ni": {"count": 6, "shortest_Å": 2.49, "mean_Å": 2.66}}, "charge_e": -1.1, "volume_Å³": 19.6, "moment_μB": 0.0, "cell's_moment_μB": 1.6, "atoms_near": "Ni -0.54 1.90 -1.52; Nb -1.67 -1.85 0.00; Ni -1.96 0.58 1.43; Ni 1.53 2.04 0.09; Nb 2.31 -1.03 0.44; Ni 1.19 0.86 2.22; Ni 0.76 -2.53 -0.70; Nb 1.83 0.79 -1.96; Nb -0.52 -1.21 -2.71; Ni -0.99 -1.23 2.62; Nb -0.58 2.99 1.23; Nb -2.79 1.81 -0.46; Ni -2.69 -0.15 -2.05; Ni 0.66 -2.87 1.78"}, "moving_most_across_the_top": "the guest", "at_the_end": {"neighbours": {"Nb": {"count": 7, "shortest_Å": 2.56, "mean_Å": 2.85}, "Ni": {"count": 5, "shortest_Å": 2.41, "mean_Å": 2.58}}, "charge_e": -1.32, "volume_Å³": 19.3, "moment_μB": 0.0}, "jump_Å": 2.09, "neighbours_left_behind": 5, "other_atoms_that_moved_over_1_Å": ["Ni 1.9", "Ni 1.5"], "band": [[0.0, 0.0], [0.4, 0.35], [0.8, 0.92], [1.1, 1.06], [1.5, 0.99], [1.9, 0.74], [2.1, 0.64]], "other_bands'_tops_eV": ["1.23", "1.60 (unfinished)", "2.24 (unfinished)", "2.51 (unfinished)"], "moved_with_spin": false, "rise_in_the_cell's_pressure_from_start_to_top_GPa": 0.04}}, {"cell": 3, "took_the_site_of_a_host_atom": "Ni", "solution_energy_eV": {"r²SCAN": -1.28, "PBEsol": -1.16, "RPBE": -1.18}, "barrier_eV": {"r²SCAN": 2.56, "PBEsol": 2.62, "RPBE": 2.45}, "top_over_the_element_eV": {"r²SCAN": 1.28, "PBEsol": 1.46, "RPBE": 1.27}, "end_over_start_eV": {"r²SCAN": 2.3, "PBEsol": 2.33, "RPBE": 2.17}, "log10_of_the_hop's_rate_per_s": {"100 °C": {"r²SCAN": -21.7, "PBEsol": -22.5, "RPBE": -20.2, "spread": 2.3}, "400 °C": {"r²SCAN": -6.0, "PBEsol": -6.5, "RPBE": -5.2, "spread": 1.3}}, "in_r²SCAN": {"start's_distance_from_the_void_Å": 1.6, "at_the_start": {"neighbours": {"Nb": {"count": 7, "shortest_Å": 2.61, "mean_Å": 2.78}, "Ni": {"count": 6, "shortest_Å": 2.62, "mean_Å": 2.84}}, "charge_e": -1.4, "volume_Å³": 20.3, "moment_μB": 0.0, "atoms_near": "Nb -1.75 1.80 0.73; Nb -0.16 -1.82 1.88; Ni 1.11 0.15 -2.37; Ni 2.60 0.54 -0.48; Nb 1.80 -1.93 -0.63; Ni -0.17 0.58 2.68; Nb -0.68 -1.82 -2.08; Ni 1.98 -0.35 2.05; Nb -1.37 1.12 -2.26; Nb 1.44 2.10 1.34; Nb 0.83 2.53 -1.17; Ni -2.30 -0.38 1.90; Ni -2.08 -2.24 0.31; Ni -2.99 -0.76 -1.29"}, "host_atoms_displaced_over_1_Å_at_the_start": {"Ni": 2}, "rise_in_the_cell's_pressure_on_insertion_GPa": 2.02, "estimated_change_at_a_relaxed_volume_eV": {"solution_energy": -0.08, "barrier": -0.1}, "at_the_top": {"neighbours": {"Nb": {"count": 7, "shortest_Å": 2.55, "mean_Å": 2.97}, "Ni": {"count": 4, "shortest_Å": 2.49, "mean_Å": 2.59}}, "charge_e": -1.2, "volume_Å³": 21.2, "moment_μB": 0.0, "atoms_near": "Ni 1.73 1.32 -1.20; Nb 2.37 -0.77 0.54; Ni -1.69 -1.21 1.53; Ni -2.60 0.31 -0.10; Nb -0.24 -2.22 -1.41; Nb -0.83 2.25 -1.13; Ni 0.28 -2.47 0.95; Nb 0.36 -0.63 2.89; Ni 0.33 0.74 -3.11; Ni -2.41 -2.11 -0.57; Nb -0.91 2.54 1.85; Nb -1.95 -0.27 -2.67; Nb 2.14 -1.12 -2.34"}, "moving_most_across_the_top": "the guest", "at_the_end": {"neighbours": {"Nb": {"count": 5, "shortest_Å": 2.66, "mean_Å": 2.73}, "Ni": {"count": 6, "shortest_Å": 2.53, "mean_Å": 2.64}}, "charge_e": -1.18, "volume_Å³": 20.3, "moment_μB": 0.0}, "jump_Å": 2.37, "neighbours_left_behind": 8, "other_atoms_that_moved_over_1_Å": ["Nb 2.1", "Ni 1.4"], "band": [[0.0, 0.0], [0.1, 0.09], [0.2, 0.25], [0.5, 0.62], [0.8, 1.27], [1.0, 1.91], [1.4, 2.42], [1.7, 2.48], [2.0, 2.44], [2.2, 2.34], [2.4, 2.3]], "other_bands'_tops_eV": ["3.27 (unfinished)", "4.29 (unfinished)", "4.33 (unfinished)", "4.50 (unfinished)"], "moved_with_spin": false, "rise_in_the_cell's_pressure_from_start_to_top_GPa": 0.98}}], "run_times": ["a search for paths on the learned potential PET-MAD-S 1.6 (101 atoms): 3,968 s on 16 vCPUs (AMD EPYC).", "r²SCAN relaxations and elastic bands in our DFT code, for a guest in a void, 12 runs (101 atoms): 43 to 133 s each on one H200.", "searches for saddles and their ends with a learned potential, and not DFT, 6 runs (101 atoms): 33 to 146 s each on one shared H100.", "searches for lower electronic states, and single points in r²SCAN, PBEsol and RPBE, in our DFT code, 6 runs (101 atoms): 129 to 181 s each on one H200.", "r²SCAN relaxation of an element's crystal in our DFT code (1 atoms): 9 s on 8 vCPUs (AMD EPYC).", "PBEsol relaxation of an element's crystal in our DFT code (1 atoms): 7 s on 8 vCPUs (AMD EPYC).", "RPBE relaxation of an element's crystal in our DFT code (1 atoms): 7 s on 8 vCPUs (AMD EPYC).", "searches for lower electronic states, and single points in r²SCAN, PBEsol and RPBE, in our DFT code, 3 runs (100 atoms): 1,724 to 2,042 s each on 16 vCPUs (AMD EPYC)."]}